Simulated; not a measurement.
{"formula": "Cs3KAg2Sb2", "space_group": "Pm", "property": "spin–orbit splittings at the band edges", "method": {"name": "r²SCAN with spin–orbit coupling", "program": "dft", "known_error": "In our tests on 11 semiconductors with no atom heavier than tellurium, r²SCAN's split-off energies were typically 5% under the measured ones (in Carrier and Wei, arXiv:cond-mat/0403409), while its gaps are usually too narrow, and its spin splittings have had only one test against measurement (Sakano et al., arXiv:1205.3005)."}, "notes": ["The bands, and so the gap, were made self-consistent with spin–orbit coupling, with no atom moved.", "Coordinates of k are in the reciprocal axes of the conventional cell.", "The remaining notes are on the crystal's structure and ground state.", "The gap in r²SCAN+rVV10 is typically 20 to 30% too narrow, by our tests."], "structure": {"cell": {"a": 6.673, "b": 6.547, "c": 7.472, "beta": 106.61}, "sites": [["Cs", "1a", 0, 0, 0], ["Cs", "1a", 0.3646, 0, 0.6785], ["Cs", "1b", 0.0956, 0.5, 0.3457], ["K", "1b", 0.748, 0.5, 0.6652], ["Ag", "2c", 0.5452, 0.2436, 0.1811], ["Sb", "1a", 0.7916, 0, 0.4418], ["Sb", "1b", 0.3292, 0.5, 0.9144]], "relaxed_in": "r²SCAN+rVV10", "starting_structure": "a calculated one from the Open Quantum Materials Database"}, "values": {"r²SCAN_gap_without_the_coupling_eV": 1.36, "r²SCAN_gap_with_the_coupling_eV": 1.33, "valence_top_at": "near k = (0, 0.08, 0)", "conduction_bottom_at": "Γ", "valence_spin_splitting_meV": 31, "valence_spin_splitting_coefficient_α_eV_Å": 0.23, "conduction_spin_splitting_meV": 0, "conduction_spin_splitting_coefficient_α_eV_Å": 0.15}, "ground_state": {"method": "r²SCAN+rVV10", "program": "dft", "energy_above_hull_meV_per_atom": 12, "magnetic_order": "none"}, "notes_on_the_results": {"notes": ["Without the coupling, neither edge is a threefold level that lies clear of the other bands, so no split-off energy is given.", "Spins at the valence edge: the band's two branches lie 31 meV apart. The edge lies 0.080 Å⁻¹ from Γ, where time reversal makes them meet, and 13 meV higher than the band there. Near Γ they part by 2αk, with a linear coefficient α of 0.23 eV Å along [0 1 0], 0.11 roughly along [1 0 1], and next to nothing at right angles to both. The spins turn the opposite way to k as k goes round the point, in Dresselhaus's pattern. Their component along any one axis makes up at most 82% of their squared length, with each direction of k weighted by its splitting squared. Rashba's pattern makes up 14% of the spins' squared length, with the same weights.", "Spins at the conduction edge: the band's two branches lie within 1 meV of each other. Near Γ they part by 2αk, with a linear coefficient α of 0.15 eV Å along [0 1 0], 0.08 along [3 0 1], and next to nothing at right angles to both. The spins circle round the point at right angles to k, in Rashba's pattern. Their component along any one axis makes up at most 79% of their squared length, with each direction of k weighted by its splitting squared. Rashba's pattern makes up 90% of the spins' squared length, with the same weights."]}, "run_times": {"this_property": ["r²SCAN single point, 2 runs (8 atoms): 16 s (30 k-points) and 38 s (120 k-points) on 4 vCPUs (Intel Xeon).", "r²SCAN single point with band energies, 3 runs (8 atoms, 30 k-points): from 22 s (bands at 10 k-points) to 46 s (bands at 84 k-points) on 4 vCPUs (Intel Xeon), summing to 95 s.", "r²SCAN+SOC single point with band energies (8 atoms, 30 k-points, with a search for the band edges over many further k-points): 30 s on 16 vCPUs (AMD EPYC).", "Together these used 18 vCPU-minutes."]}}